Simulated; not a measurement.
{"formula": "Y2Tc2O7", "space_group": "Fd-3m", "property": "band gap", "method": {"name": "HSE06, without phonons or spin–orbit coupling", "program": "dft", "known_error": "In our one test on a magnet of a 4d or 5d metal HSE06's gap was about 2 eV wider than the measured one, and in 44 magnetic insulators of 3d metals it missed by 0.7 eV on average."}, "notes": ["Whether the gap is direct is judged in the zone of the magnetic cell, which is twice as large as the crystal's primitive cell and folds its bands.", "Excitations within a partly filled d shell can absorb light far below this gap.", "The remaining notes are on the crystal's structure and ground state.", "r²SCAN can choose the wrong magnetic order, or give one to a crystal that really has none."], "caution": "The crystal's structure or ground state is in some doubt; see the notes after the results.", "values": {"band_gap_eV": 2.89, "gap_type": "indirect, but nearly direct", "least_direct_gap_eV": 2.92}, "structure": {"origin_choice": 2, "cell": {"a": 10.221}, "sites": [["Y", "16c", 0, 0, 0], ["Tc", "16d", 0.5, 0.5, 0.5], ["O", "8a", 0.125, 0.125, 0.125], ["O", "48f", 0.4137, 0.125, 0.125]], "relaxed_in": "r²SCAN", "starting_structure": "a guess, made by putting other elements into another crystal's structure, and relaxing or resizing it with learned potentials"}, "ground_state": {"method": "r²SCAN", "program": "dft", "energy_above_hull_meV_per_atom": 0, "band_gap_eV": 1.51, "magnetic_order": "antiferromagnetic"}, "notes_on_the_results": {"notes": ["The remaining notes are on the crystal's structure and ground state.", "In its magnetic order, a distortion shifts atoms by up to 0.02 Å, which is averaged out in the structure that is given."]}, "run_times": {"this_property": ["HSE06 single point with band energies (44 atoms, 18 k-points, bands at 4 k-points, spin-polarised): 58 s on 32 vCPUs (Intel Xeon)."]}}